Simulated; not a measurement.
{"formula": "MgCuAs", "space_group": "P4/nmm", "property": "point defect", "of": {"defect": "Mg on Cu's site"}, "method": {"name": "r²SCAN supercell at one k-point, searched from several starting structures in PBEsol, corrected for its size, and set against HSE06's band edges", "program": "VASP 6.6.1, with our DFT code for the band edges and the permittivity, and pydefect 0.10.1 for the correction"}, "notes": ["Aligned by the mean electrostatic potential, HSE06's valence-band top lies 0.32 eV below r²SCAN's, and its conduction-band bottom 0.18 eV below r²SCAN's, whose gap is 0.10 eV with the supercell's settings. Unless it is said below, a deep level stays put while those edges move, so its depth changes by that edge's shift.", "Only the nearest neighbours are listed, so longer bonds may be left out.", "The remaining notes are on the crystal's structure and ground state.", "A real form can lie above another if it is made at high pressure or temperature. DFT can also misrank two forms, as r²SCAN puts rutile above anatase, and hcp Co above bcc."], "caution": "Some of these results are doubtful; see the notes after them.", "values": {"host_band_gap_eV": 0.23, "stable_charges": [1, 0], "further_charges_may_be_stable": true, "transition_levels": [{"charges": "+1/0", "above_valence_band_eV": 0.22, "below_conduction_band_eV": 0.01, "kind": "shallow donor"}], "formation_energy_with_fermi_level_at_valence_band_top_eV": {"+1": 1.11, "0": 1.33}, "formation_energy_with_fermi_level_in_mid_gap_eV": 1.23, "growth_for_these_energies": {"favours_the_defect": "most", "chemical_potentials_from_elements_at_0_K_eV": {"Mg": -1.28, "Cu": 0.0}, "in_equilibrium_with": ["the phases into which the crystal would decompose, in its place", "elemental Cu", "solid Mg₃As₂ from the Materials Project", "solid MgAs₄ from the Materials Project"]}}, "structure": {"origin_choice": 2, "cell": {"a": 3.961, "c": 6.266}, "sites": [["Mg", "2c", 0.25, 0.25, 0.3209], ["Cu", "2a", 0.75, 0.25, 0], ["As", "2c", 0.25, 0.25, 0.7466]], "relaxed_in": "r²SCAN", "starting_structure": "a calculated one from the Materials Project"}, "ground_state": {"method": "r²SCAN", "program": "our DFT code", "energy_above_hull_meV_per_atom": 22, "magnetic_order": "none"}, "notes_on_the_results": {"notes": ["Charges from +1 to −1 were calculated, in a supercell of 48 atoms whose images lie 10.1 Å apart. There, at one mean-value k-point, away from Γ, VASP relaxed ten defect structures with PBEsol, and then, with r²SCAN, the best at each charge that the defect held. A relaxation stops, often at its first step in the second functional, once it is predicted to gain under 4 meV more in the first or 8 meV in the second, and that gain is counted. One that runs out of steps may have up to 50 meV left. The size correction (after Kumagai and Oba) uses a static permittivity of 22 to 26 by axis, from our DFT code's perturbation theory with r²SCAN. That functional gives this crystal a direct gap of only 0.12 eV, so the permittivity is a rough one, from a coarse k-mesh that avoids the points of high symmetry.", "The level (+1/0) is shallow: no deeper state of its electron was found by a search that began in PBEsol, and a hydrogen-like model with a calculated band mass of 0.5 free-electron masses binds it by roughly 0.011 eV.", "At a charge of +1, it has 4 As at 2.54 Å, 4 Cu at 2.81 Å and 4 Mg at 2.98 Å, where Cu had 4 As at 2.54 Å, 4 Cu at 2.80 Å and 4 Mg at 2.82 Å.", "These energies put the crystal 22 meV per atom above its competing phases of other formulas, which is within the functional's error, so it is taken as level with them, which narrows the chemical potentials' range or fixes them.", "At a charge of −1 the extra electrons spread widely from each of the search's usual starting structures that settled in PBEsol, whose conduction band lies too low. So four distorted starting structures were relaxed again at a k-point where that band lies 0.89 eV higher. None gave a settled structure with those electrons localised in the gap. A DX centre isn't ruled out.", "The remaining notes are on the crystal's structure and ground state.", "Another structure of this formula, in space group Pnma, lies 7 meV per atom below the crystal.", "In r²SCAN, a gap as narrow as this crystal's is often half the real one, or less."], "on_the_method": {"known_error": "This sort of defect wasn't checked systematically, but donors' levels deeper than 0.1 eV were 0.4 eV from measured ones on average, and anion vacancies' 0.6 eV; formation energies were 0.5 eV off for Schottky and Frenkel pairs, nearly all in halides, and a like calculation of neutral oxygen vacancies was 0.8 eV off."}}, "run_times": {"this_property": ["Our DFT code, r²SCAN single point (6 atoms, 96 k-points): 6 s on 4 vCPUs (AMD EPYC).", "Our DFT code, HSE06 single point with band energies, 2 runs (6 atoms, 245 k-points, bands at 5 k-points): 74 s to 1.7 min each on 16 vCPUs (AMD EPYC).", "Our DFT code, r²SCAN single point with band energies (6 atoms, 216 k-points, bands at 4 k-points): 7 s on 4 vCPUs (AMD EPYC).", "Our DFT code, r²SCAN DFPT permittivity and Born charges with their ground state (6 atoms, 108 k-points): 3.4 min on 4 vCPUs (AMD EPYC).", "Our DFT code, r²SCAN DFPT Γ-point phonons with their ground state (6 atoms, 108 k-points): 4.2 min on 4 vCPUs (AMD EPYC).", "pydefect, finite-size charge corrections, 9 runs: 2 to 3 s each on 4 vCPUs (AMD EPYC), summing to 19 s.", "Its runs, timed or not, include those on the perfect crystal, and any on an element, but not those behind its hull of competing phases."]}}